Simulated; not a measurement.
{"formula": "K4NdDy3Te8", "space_group": "R-3m", "property": "effective masses", "method": {"name": "r²SCAN+rVV10 without spin–orbit coupling or phonons, as the bare bands' conductivity masses, averaged over each edge's carriers at 300 K", "program": "Our DFT code and BoltzTraP2 26.3.1", "known_error": "We have no test with 4f electrons in the core, and in our tests against HSE06 with spin–orbit coupling, r²SCAN's mean masses were 8% off for the electrons of 12 semiconductors and 13% off for the holes of nine, which were mostly too light."}, "notes": ["A carrier's mass is the harmonic mean over directions.", "The distance to the next band is the least at one k-point, among the states within 0.1 eV of the edge.", "Spin–orbit coupling on its heavy atoms can change the masses markedly.", "Real 4f levels, which are left out, can lie within the gap, and then take the place of a band edge.", "Spin–orbit coupling splits a degenerate valence top, and can make the holes' density-of-states mass lighter.", "The calculated cell is nearly 4 copies of a smaller one. That folds the bands, so the next band can be the same one, brought from another wavevector.", "The remaining notes are on the crystal's structure and ground state.", "Nd and Dy are calculated as trivalent, with their 4f electrons held in the core, so those moments and levels are left out. Their PAW files are pslibrary's, regenerated with an added f projector that was set by agreement with VASP.", "The gap in r²SCAN+rVV10 is typically 20 to 30% too narrow, by our tests.", "With spin–orbit coupling a gap in r²SCAN+rVV10 is usually too narrow, so it needn't be nearer the real one than the gap without.", "The ground state's values with spin–orbit coupling are our DFT code's without it, plus the changes that VASP finds in r²SCAN, since our DFT code can't add it with our PAW files that hold 4f electrons in the core."], "caution": "The crystal's structure or ground state is in some doubt; see the notes after the results.", "values": {"electron_mass_mₑ": 0.52, "electron_masses_by_direction_mₑ": {"in the ab plane": 0.45, "along c": 0.78}, "electron_density_of_states_mass_mₑ": 1.1, "effective_density_of_conduction_states_at_300_K_per_cm3": 3e+19, "distance_to_the_next_conduction_band_eV": 0.0, "hole_mass_mₑ": 0.51, "hole_masses_by_direction_mₑ": {"in the ab plane": 0.37, "along c": 2.2}, "hole_density_of_states_mass_mₑ": 1.0, "effective_density_of_valence_states_at_300_K_per_cm3": 2.5e+19, "distance_to_the_next_valence_band_eV": 0.0}, "structure": {"cell": {"a": 8.97, "c": 24.311}, "sites": [["K", "3a", 0, 0, 0], ["K", "9e", 0.5, 0, 0], ["Nd", "3b", 0, 0, 0.5], ["Dy", "9d", 0.5, 0, 0.5], ["Te", "6c", 0, 0, 0.2368], ["Te", "18h", 0.1632, 0.8368, 0.0953]], "relaxed_in": "r²SCAN+rVV10", "starting_structure": "a calculated one from the Alexandria database"}, "ground_state": {"method": "r²SCAN+rVV10", "program": "our DFT code", "energy_above_hull_meV_per_atom": 2, "magnetic_order_without_4f_moments": "none"}, "notes_on_the_results": {"notes": ["Two bands meet at the conduction bottom, to within 5 meV.", "Two bands meet at the valence top, to within 5 meV.", "The remaining notes are on the crystal's structure and ground state.", "The ground state's band edges weren't searched for again with spin–orbit coupling, so its gap with that may be too wide."]}, "run_times": {"this_property": ["Our DFT code, r²SCAN+rVV10 single point with band energies, 6 runs (16 atoms, 16 k-points): from 10 s (bands at 17 k-points) to 63 s (bands at 320 k-points) on 16 vCPUs, summing to 3.2 min.", "BoltzTraP2, band interpolation and Boltzmann transport (16 atoms, 6 bands, 580 irreducible k-points): 8 s on 4 vCPUs (AMD EPYC).", "Together these used 51 vCPU-minutes."]}}